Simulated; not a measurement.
{"formula": "Rb2S", "space_group": "Fm-3m", "property": "the formation energy and the cohesive energy", "method": {"name": "the RPA on formation and cohesion, starting from the crystal as relaxed in r²SCAN+rVV10", "program": "VASP 6.6.1", "as_run": ["VASP calculated the energy by the RPA, with exact exchange, on r²SCAN's orbitals, for the structure that r²SCAN+rVV10 relaxed, and moved no atom."], "by_quantity": ["formation energy: RPA"], "in_general": "Exact exchange plus correlation in the random-phase approximation (RPA), on r²SCAN's orbitals, for the relaxed crystal, its elements and most free atoms, without vibrations. It takes metals and magnets. In our tests it missed 41 measured formation enthalpies by 0.05 eV per atom on average, and r²SCAN by 0.07. Twelve light insulators' cohesive energies were 0.1 to 0.4 eV per atom below the measurements in Goldzak et al. (2022). VASP gives the exchange and correlation energies. In a second check, our DFT code repeats them for the crystal and most elements, but no free atom. Our own scripts combine and extrapolate runs with several cutoffs, k-meshes, boxes and frozen cores.", "caveats": ["The error is judged from the changes with the k-mesh and from tests against a second program. It leaves out the RPA's own error.", "The RPA's orbitals, r²SCAN's and not PBEsol's, were chosen here partly because they matched measured energies and volumes slightly better, in tests that may have included this crystal."]}, "notes": ["VASP calculated the energy by the RPA, with exact exchange, on r²SCAN's orbitals, for the structure that r²SCAN+rVV10 relaxed, and moved no atom.", "The error is judged from the changes with the k-mesh and from tests against a second program. It leaves out the RPA's own error. Between two forms of one formula the elements cancel, which usually leaves an error of 0.01 to 0.025 eV per atom. The calculations went as far as 64 k-points for Rb₂S."], "values": {"formation_energy_by_the_RPA_in_eV_per_atom": -1.24, "cohesive_energy_by_the_RPA_in_eV_per_atom": null}, "structure": {"cell": {"a": 7.707}, "sites": [["Rb", "8c", 0.25, 0.25, 0.25], ["S", "4a", 0, 0, 0]], "relaxed_in": "r²SCAN+rVV10", "starting_structure": "a measured one from the Crystallography Open Database"}, "notes_on_the_results": {"notes": ["Formation energy by the RPA: −1.24 ± 0.03 eV per atom, from bcc Rb (space group Im-3m) and orthorhombic S₈ (space group Fddd), whose energies were found beforehand. That form of S is over our size limit for this set-up of the RPA, so its energy is taken as that of rhombohedral S₆ (space group R-3), less the 40 meV per atom by which r²SCAN+rVV10 puts that above it. Solid Rb and S are as r²SCAN+rVV10 relaxed them.", "r²SCAN+rVV10 itself gives a formation energy of −1.228 eV per atom.", "There is no cohesive energy by the RPA, since this set-up has no energy for a free atom of Rb. r²SCAN+rVV10 itself gives a cohesive energy of 2.81 eV per atom."], "on_the_method": {"uncertainty_of_the_calculation": {"formation energy": "0.03 eV per atom"}}}, "run_times": {"this_calculation": ["Choice of k-meshes: 1 s on 4 vCPUs (Intel Xeon).", "VASP, r²SCAN ground state, 4 runs (3 atoms): from 12 s (3×3×3 k-mesh) to 30 s (864 k-points) on 16 vCPUs, summing to 70 s.", "VASP, RPA@r²SCAN total energy with its ground state (3 atoms, 2×2×2 k-mesh, 400 eV cutoff, all bands, 267 eV response cutoff): 99 s on 16 vCPUs (AMD EPYC).", "VASP, RPA@r²SCAN total energy at reduced cutoffs with its ground state, 3 runs (3 atoms, 320 eV cutoff, bands to 220 eV, 150 eV response cutoff): from 36 s (2×2×2 k-mesh) to 3.6 min (4×4×4 k-mesh) on 16 vCPUs, summing to 5.7 min.", "Together these used 2.3 vCPU-hours."]}}